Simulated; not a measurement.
{"formula": "MgSO4", "space_group": "Cmcm", "property": "Raman spectrum", "method": {"name": "harmonic modes at Γ, from force constants, Born charges and Raman tensors by perturbation theory in r²SCAN, with Placzek's formula for a powder's areas at 532 nm and 300 K, off resonance", "program": "The DFT code, with our own scripts for the modes, their symmetries and their areas", "known_error": "In our tests on 40 insulators, half of 110 measured Raman lines were met within 1.4%, and nine in ten within 7%; the line of largest area was the one that is measured strongest in 8 of 10 crystals (whose spectra we took from memory), and no efficiency was set against a measured one."}, "notes": ["Strongest means of largest area. Widths aren't calculated, and a narrow line may stand taller.", "Only a few kinds of bond are examined in naming a mode's motion, so it may also stretch others.", "The remaining notes are on the crystal's structure and ground state.", "The gap in r²SCAN is typically 20 to 30% too narrow, by our tests."], "values": {"lines_allowed_by_symmetry": 15, "strongest_line_cm-1": 1001, "strongest_line_percent_of_area": 45, "strongest_line_efficiency_1e-9_per_cm_per_sr": 60, "total_efficiency_1e-9_per_cm_per_sr": 130, "lines": [{"frequency_cm-1": 155, "symmetry": "B3g", "area_percent_of_strongest": "<1", "kinetic_energy_and_motion": "O 72%, S 28%; shifts SO₄ groups"}, {"frequency_cm-1": 177, "symmetry": "B1g", "area_percent_of_strongest": "<1", "kinetic_energy_and_motion": "O 91%; turns SO₄ groups"}, {"frequency_cm-1": 206, "symmetry": "Ag", "area_percent_of_strongest": 10, "kinetic_energy_and_motion": "O 69%, S 31%; shifts SO₄ groups"}, {"frequency_cm-1": 239, "symmetry": "B1g", "area_percent_of_strongest": "<1", "kinetic_energy_and_motion": "O 77%, S 23%; shifts SO₄ groups"}, {"frequency_cm-1": 281, "symmetry": "B2g", "area_percent_of_strongest": "<1", "kinetic_energy_and_motion": "O 100%; turns SO₄ groups"}, {"frequency_cm-1": 301, "symmetry": "B3g", "area_percent_of_strongest": "<1", "kinetic_energy_and_motion": "O 90%; turns SO₄ groups"}, {"frequency_cm-1": 461, "symmetry": "Ag", "area_percent_of_strongest": 13, "kinetic_energy_and_motion": "O 100%; bends SO₄ groups"}, {"frequency_cm-1": 495, "symmetry": "B2g", "area_percent_of_strongest": 15, "kinetic_energy_and_motion": "O 100%; bends SO₄ groups"}, {"frequency_cm-1": 608, "symmetry": "B1g", "area_percent_of_strongest": 12, "kinetic_energy_and_motion": "O 76%, S 24%; bends SO₄ groups"}, {"frequency_cm-1": 610, "symmetry": "Ag", "area_percent_of_strongest": 17, "kinetic_energy_and_motion": "O 75%, S 25%; bends SO₄ groups"}, {"frequency_cm-1": 686, "symmetry": "B3g", "area_percent_of_strongest": 7, "kinetic_energy_and_motion": "O 83%, S 17%; bends SO₄ groups"}, {"frequency_cm-1": 1001, "symmetry": "Ag", "area_percent_of_strongest": 100, "kinetic_energy_and_motion": "O 91%; stretches S–O"}, {"frequency_cm-1": 1012, "symmetry": "B1g", "area_percent_of_strongest": 11, "kinetic_energy_and_motion": "O 56%, S 44%; stretches S–O antisymmetrically"}, {"frequency_cm-1": 1147, "symmetry": "Ag", "area_percent_of_strongest": 27, "kinetic_energy_and_motion": "O 65%, S 35%; stretches S–O antisymmetrically"}, {"frequency_cm-1": 1276, "symmetry": "B3g", "area_percent_of_strongest": 9, "kinetic_energy_and_motion": "O 56%, S 44%; stretches S–O antisymmetrically"}], "optical_modes_by_where_symmetry_allows_them": {"Raman": "5Ag + 4B1g + 2B2g + 4B3g", "infrared": "5B1u + 6B2u + 4B3u", "neither Raman nor infrared": "3Au"}, "mean_electronic_permittivity": 2.51}, "structure": {"cell": {"a": 5.184, "b": 7.899, "c": 6.464}, "sites": [["Mg", "4a", 0, 0, 0], ["S", "4c", 0, 0.351, 0.25], ["O", "8f", 0, 0.2493, 0.0621], ["O", "8g", 0.2346, 0.4622, 0.25]], "relaxed_in": "r²SCAN", "starting_structure": "a measured one from the Crystallography Open Database"}, "ground_state": {"method": "r²SCAN", "program": "dft", "energy_above_hull_meV_per_atom": 0, "magnetic_order": "none"}, "notes_on_the_results": {"notes": ["In the vibration at 1001 cm⁻¹, with the largest move of an atom taken as 0.1 Å, the first-order changes of length include +0.02 to +0.12 Å for S–O (1.46 to 1.50 Å long, and changing most at 1.50) and −0.06 to −0.04 Å for Mg–O (2.01 to 2.14 Å long, and changing most at 2.14).", "For the three strongest lines, the sites with at least 15% of the kinetic energy are: O2 (76%) in the Ag line at 1001 cm⁻¹; O1 (63%) and S (35%) in the Ag line at 1147 cm⁻¹; O1 (46%), O2 (29%) and S (25%) in the Ag line at 610 cm⁻¹. An element's sites are numbered in the structure's order.", "A separate calculation of its harmonic spectrum, by frozen waves, found no imaginary mode at its own wavevectors."]}, "run_times": {"this_property": ["r²SCAN DFPT Γ-point phonons, permittivity and Born charges with their ground state (12 atoms, 72 k-points, further k-points of its own for the field's response): 17 s on 16 vCPUs (AMD EPYC).", "r²SCAN DFPT Raman tensors and χ⁽²⁾ with their ground state (12 atoms, 48 k-points, 100-point k-mesh for the density and further k-points of its own for the field's response): 18 s on 16 vCPUs (AMD EPYC).", "Together these used 9.3 vCPU-minutes."]}}